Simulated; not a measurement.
{"formula": "NaScIn2F6", "space_group": "R3m", "property": "orbital make-up of the electronic states", "method": {"name": "r²SCAN, with Löwdin's projections of the states", "program": "our DFT code", "known_error": "In our tests on 61 crystals, our DFT code and VASP agreed within 0.05 eV on a centre and 1 point on a share nine times in ten, but another choice of orbitals often changes a share by 10 to 60% of itself, and typically moves a centre by 0.1 eV, or by 0.3 for an early metal's d and 0.7 for a metal's p."}, "notes": ["Our DFT code projects the states on free atoms' orbitals, made orthogonal by Löwdin's method, and our own script averages over energy, so counts and shares are approximate.", "A shell's centre is the mean energy of the middle 80% of its filled states, over all its element's atoms, and its marks are the means around their 10% and 90% points. Its count includes its share of the bonds, so a formally empty shell has one too.", "What a shell has below the lowest energy that is counted, as in the 2s bands of N, O and F, is left out, so its count can be short.", "Energies are from the valence-band top, and states are counted down to −12 eV, or −17 for In 5s. A shell may have gaps between its marks, so its centre is a mean and needn't be a level. Weight in a distant band can pull a mark far out, and the centre too.", "The shares of the highest filled and the lowest empty state are means over any states that are degenerate with them. Those within 0.3 eV can differ, since a flatter band nearby can outweigh that state.", "The rest of the states lies in shells that aren't named, such as most elements' outer s, or in no orbital, as between the atoms. Most metals' empty p shells aren't projected on, so their neighbours' counts and shares take in part of that weight.", "The d shell of Sc is wide enough to take in part of the neighbours' states, so its weight in the filled states can be too high.", "These states are calculated without spin–orbit coupling, which would split In 5p.", "The remaining notes are on the crystal's structure and ground state.", "The gap of a halide in r²SCAN is typically 25 to 35% too narrow, by our tests."], "values": {"filled_shells": {"Sc 3d": {"electrons_per_atom": 1.0, "centre_eV": -4.8, "lower_mark_eV": -5.4, "upper_mark_eV": -4.2}, "In 5s": {"electrons_per_atom": 1.8, "centre_eV": -1.23, "lower_mark_eV": -5.3, "upper_mark_eV": -0.1}, "In 5p": {"electrons_per_atom": 0.5, "centre_eV": -3.63, "lower_mark_eV": -5.1, "upper_mark_eV": -0.3}, "F 2p": {"electrons_per_atom": 5.6, "centre_eV": -4.02, "lower_mark_eV": -5.1, "upper_mark_eV": -3.1}}, "shares_within_0.3_eV_of_the_valence_band_top_percent": {"In 5s": 72, "F 2p": 22, "In 5p": 5, "the rest": 1}, "shares_within_0.3_eV_of_the_conduction_band_bottom_percent": {"In 5p": 76, "Sc 3d": 5, "F 2p": 3, "In 5s": 1, "the rest": 15}, "shares_of_the_highest_filled_state_percent": {"In 5s": 76, "F 2p": 20, "In 5p": 4}, "shares_of_the_lowest_empty_state_percent": {"In 5p": 77, "Sc 3d": 5, "F 2p": 2, "the rest": 16}}, "structure": {"cell": {"a": 6.123, "c": 14.894}, "sites": [["Na", "3a", 0, 0, 0], ["Sc", "3a", 0, 0, 0.4951], ["In", "3a", 0, 0, 0.2701], ["In", "3a", 0, 0, 0.7691], ["F", "9b", 0.165, 0.835, 0.5622], ["F", "9b", 0.1868, 0.8132, 0.0727]], "relaxed_in": "r²SCAN", "starting_structure": "a calculated one from the Alexandria database"}, "ground_state": {"method": "r²SCAN", "program": "our DFT code", "energy_above_hull_meV_per_atom": 60, "magnetic_order": "none"}, "notes_on_the_results": {"notes": ["The remaining notes are on the crystal's structure and ground state.", "The crystal's relaxation began in space group R3 with 10 atoms in the primitive cell, and ended within 0.03 Å of the higher symmetry of space group R3m."]}, "run_times": {"this_property": ["Our DFT code, r²SCAN single point with density of states (10 atoms, 5×5×5 k-mesh, 11×11×11 k-mesh for the density of states): 35 s on 16 vCPUs (Intel Xeon)."]}}